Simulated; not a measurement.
{"formula": "As2Te3", "space_group": "C2/m", "property": "point defect", "of": {"defect": "Ti on As's site", "site": ["As", "4i", 0.295, 0, 0.8586]}, "method": {"name": "HSE06 supercell at one k-point, with the atoms relaxed from where r²SCAN+rVV10 left them after a search in PBEsol, and corrected for its size", "program": "VASP 6.6.1, with our DFT code for the band gap and the permittivities, and pydefect 0.10.1 for the correction", "known_error": "Twelve levels of V to Ni in five semiconductors, none an oxide or halide, lay 0.2 eV too near the valence band on average and up to 0.75; those tests had no relaxation in the hybrid. This method failed a later check on 3d metals on a host atom's site, though it would have passed without the cases in Ge. It missed 10 of 29 measured levels, and we allowed at most a fifth. With each missed one put at a band edge, it was off by 22% of the gap on average, and a guess of mid-gap by 22%. That leaves out 16 more, which it hadn't settled or hadn't been run for. Of the 14 in hosts other than Ge it missed 1, and was off by 9%, against that guess's 22%."}, "notes": ["Only the nearest neighbours are listed, so longer bonds may be left out. An element's sites are numbered in the order in which the structure lists them.", "The remaining notes are on the crystal's structure and ground state.", "Without spin–orbit coupling, a narrow gap in r²SCAN+rVV10 of a compound of Sb, Te, Hg or Tl can be too wide as well as too narrow.", "With spin–orbit coupling a gap in r²SCAN+rVV10 is usually too narrow, so it needn't be nearer the real one than the gap without."], "caution": "Some of these results are doubtful; see the notes after them.", "structure": {"cell": {"a": 14.624, "b": 4.022, "c": 9.994, "beta": 94.77}, "sites": [["As", "4i", 0.1179, 0, 0.4386], ["As", "4i", 0.295, 0, 0.8586], ["Te", "4i", 0.1284, 0, 0.9681], ["Te", "4i", 0.2787, 0, 0.336], ["Te", "4i", 0.465, 0, 0.712]], "relaxed_in": "r²SCAN+rVV10", "starting_structure": "a measured one from the Crystallography Open Database"}, "values": {"stable_charges": null, "transition_levels": null}, "ground_state": {"method": "r²SCAN+rVV10", "program": "our DFT code", "energy_above_hull_meV_per_atom": 0, "magnetic_order": "none"}, "notes_on_the_results": {"notes": ["Charges from +1 to −3 were calculated, in a supercell of 50 atoms whose images lie 10.0 Å apart. There, at one mean-value k-point, away from Γ, VASP relaxed 61 defect structures with PBEsol, and then, with r²SCAN+rVV10, the best at each charge that the defect held. A relaxation stops, often at its first step in the second functional, once it is predicted to gain under 4 meV more in the first or 8 meV in the second, and that gain is counted. One that runs out of steps may have up to 50 meV left. The size correction (after Kumagai and Oba) uses a static permittivity of 21 to 137 by axis. Each of two sites of As had its own search through the charges. The numbers here are for the site As2, on which the defect costs least in PBEsol at a charge of +1.", "The defect's levels aren't settled, since at a charge of −3 the whole cell rearranged. Started from the same rearrangement, the perfect supercell gains nothing that matters in PBEsol, so the rearrangement is the defect's own, and reaches too far for this cell. The study goes on without counting those runs of the defect, so none of the numbers below is settled.", "VASP then relaxed the perfect cell and six of the defect's structures in HSE06, on the same lattice but without dispersion forces. The perfect cell's atoms moved by up to 0.05 Å, which gained 0.10 eV, and the defect's structures were given the same moves beforehand. The valence-band top is the perfect cell's highest level, moved by r²SCAN's step from its k-point to the true top. The gap of 0.74 eV is HSE06's by our DFT code on r²SCAN's structure, less the 0.02 eV by which relaxing narrowed it at the cell's k-point. These values leave out spin–orbit coupling, which narrows the ground state's gap by 0.14 eV.", "As the Fermi level rises through the gap, the defect's charge goes from +1 to 0. (+1/0) lies 0.40 eV above the valence-band top and 0.34 eV below the conduction-band bottom.", "Counting from the valence-band top, the study from r²SCAN+rVV10's energies, in HSE06's gap of 0.76 eV on r²SCAN's structure, has (+1/0) at 0.62 eV; (0/−1) at 0.74 eV.", "At a charge of +1, it has 6 Te at 2.63 to 2.82 Å, where As had 6 Te at 2.73 to 2.97 Å. At a charge of 0, with one unpaired electron and 81% of the atoms' spin on one Ti, it has 6 Te at 2.77 to 2.85 Å, where As had 6 Te at 2.73 to 2.97 Å.", "In HSE06 some of the charge is in a band at a charge of −3, so that state is left out.", "The defect's own relaxation in HSE06 gained 0.04 eV at +1, 0.08 eV at 0, 0.05 eV at −1 and 0.07 eV at −2.", "At a charge of 0 the defect can capture a hole from the valence-band top, which frees 0.40 eV. Its luminescence isn't settled, since its levels aren't, so these numbers are only for information. The atoms then move, by 3.0 amu^½ Å in mass-weighted distance, and give 0.18 eV to phonons, so the emission peaks at 0.23 eV. Of that relaxation, 0.06 eV is the correction for the cell's size, mostly for the ions' polarisation beyond it. The motion and its forces are only those within the cell. By the forces that set off that motion, the phonons' mean energy is 14 meV, and so the Huang–Rhys factor is 13. That makes the band 0.12 eV wide at half its height in the cold, and 0.23 eV at 300 K. The two states' parabolas cross 0.07 eV up, which is the classical barrier to capture without light. Any error in HSE06's gap passes into these energies.", "At a charge of −1 and −3 at least one starting structure didn't settle, or rearranged the whole cell, and is left out. Where Ti has a partly filled d or f shell, its levels are less sure, since its starting structures and spins come from semilocal functionals, and a hybrid too can misplace such a shell.", "The levels on the other site are only for information, and are from r²SCAN+rVV10's energies, counted from HSE06's valence-band top. On As1 it costs 0.73 eV more in mid-gap, and has (+1/−2) at 0.50 eV.", "These further numbers aren't settled. A state at a charge of −3 isn't counted, since the whole cell rearranged before the hybrid's own relaxation. If it is counted, then by HSE06's own states, at +1, 0, −1, −2 and −3, the uncounted state at a charge of −3 misses being stable by 0.25 eV.", "No functional gave this defect settled charges or levels, so there are none to compare."]}, "run_times": {"this_property": ["Our DFT code, r²SCAN single point, 2 runs (10 atoms): 6 s (40 k-points) and 16 s (120 k-points) on 4 vCPUs.", "Our DFT code, r²SCAN single point with band energies, 2 runs (10 atoms, 96 k-points): 3 s (bands at 26 k-points) and 3 s (bands at 141 k-points) on one H100 GPU.", "Our DFT code, r²SCAN single point with band energies, 2 runs (10 atoms, 96 k-points): 7 s (bands at 86 k-points) and 7 s (bands at 70 k-points) on 16 vCPUs (AMD EPYC).", "Our DFT code, r²SCAN single point with band energies (10 atoms, 81 k-points, bands at 4 k-points): 10 s on 4 vCPUs (Intel Xeon 6975P-C).", "Our DFT code, HSE06 single point with band energies (10 atoms, 60 k-points, bands at 12 k-points): 4.5 min on 16 vCPUs (AMD EPYC).", "Our DFT code, r²SCAN DFPT Γ-point phonons, permittivity and Born charges with their ground state (10 atoms, 120 k-points, 1,120-point k-mesh for the density and further k-points of its own for the field's response): 12 s on one H100 GPU.", "pydefect, finite-size charge corrections, 79 runs: 2 to 4 s each on 4 vCPUs, summing to 3.5 min.", "Its runs, timed or not, include those on the perfect crystal, and the semilocal search for the defect's structures."]}}